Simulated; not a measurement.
{"formula": "Na2CeSnSe4", "space_group": "P2/m", "property": "magnetic ordering temperature, exchange couplings and magnons", "method": {"name": "r²SCAN linear response, with a classical Monte Carlo", "program": "The DFT code and UppASD 6.0.2"}, "notes": ["The spins are turned slightly, with all the electrons free to relax, and the energy is mapped on E = −Σ J e·e over pairs of unit vectors, so a positive J favours parallel spins.", "The response is on a k-mesh of 432 points, with 92 empty bands and a smearing of 0.1 eV.", "The Curie–Weiss temperature is much rougher than an ordering temperature, and can have the wrong sign where couplings compete.", "The remaining notes are on the crystal's structure and ground state.", "r²SCAN leaves the 4f electron of trivalent Ce at the Fermi level, which can make an insulator a metal. A partly filled 4f shell has several states in r²SCAN, and a calculation can end in one that is up to 0.1 eV per atom above the lowest.", "r²SCAN+rVV10 can give a metal moments that are too large, or that the real one lacks, and can choose the wrong order."], "caution": "Some of these results are doubtful; see the notes after them.", "values": {"curie_temperature_K": null}, "structure": {"cell": {"a": 7.273, "b": 4.171, "c": 7.288, "beta": 109.19}, "sites": [["Na", "1a", 0, 0, 0], ["Na", "1f", 0, 0.5, 0.5], ["Ce", "1e", 0.5, 0.5, 0], ["Sn", "1g", 0.5, 0, 0.5], ["Se", "2m", 0.2625, 0, 0.7498], ["Se", "2n", 0.2639, 0.5, 0.2569]], "relaxed_in": "r²SCAN+rVV10", "starting_structure": "a calculated one from the Alexandria database"}, "ground_state": {"method": "r²SCAN+rVV10", "program": "dft", "energy_above_hull_meV_per_atom": 30, "magnetic_order": "ferromagnetic", "kind_of_order_is_decided_in_this_method": false}, "notes_on_the_results": {"notes": ["Because of the f moments of Ce, none of the figures below is given as a value.", "In this calculation it is a metal. Its spins are Ce 0.77 μB, with what they induce around them. Spin–orbit coupling is left out, and the functional describes the f moments of Ce badly, so what follows may be far from the truth.", "The chief couplings in meV, each with the first atom's number of such neighbours: Ce–Ce +0.26 (2 at 4.17 Å), +0.04 (2 at 7.29 Å), −0.04 (2 at 8.34 Å), −0.01 (8 at 8.39 Å), −0.02 (2 at 8.44 Å).", "All of one atom's couplings add up to: Ce +0.36 meV. The model fades them out between 7 and 14 Å, and each sum is of the faded ones, though the chief couplings are given whole.", "Cooled in UppASD, the model ends in another collinear order, 0.13 meV per spin below this order. That gain is 40.9% of the cooled state's energy. In that state the Ce–Ce pairs at 8.39 Å that are parallel in this order have a mean cosine of 0.00, and the Ce–Ce pairs at 8.44 Å that are parallel in this order have a mean cosine of −1.00.", "In a classical Monte Carlo (UppASD) the cooled state orders at 1.3 K, against 2.4 K in mean field. That state isn't the collinear order that was calculated. Couplings from small turns may not hold so far from the calculated order, so they suggest only that turning some spins would lower it. Moments this small change their size as they turn, which the model leaves out, so the temperatures may be wrong by a factor of two or more. The Curie–Weiss temperature is +1.4 K.", "The remaining notes are on the crystal's structure and ground state.", "The magnetic order is undecided, since the lowest states are too close to rank with confidence."]}, "run_times": {"this_property": ["r²SCAN single point (8 atoms, 80 k-points, spin-polarised, light settings): 59 s on 4 vCPUs (Intel Xeon).", "r²SCAN single point with exchange couplings (8 atoms, 432 k-points, spin-polarised): 11 min on 16 vCPUs (Intel Xeon).", "UppASD, classical Heisenberg Monte Carlo temperature scan with the model's ground state (1 spin and 23 couplings per cell, supercells of some thousands of spins): 26 s on 16 vCPUs (Intel Xeon).", "Together these used 3.1 vCPU-hours."]}}